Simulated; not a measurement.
{"formula": "In2S3", "space_group": "Imm2", "property": "electric field gradients and quadrupole couplings", "method": {"name": "r²SCAN+rVV10", "program": "dft", "known_error": "In our tests on 74 crystals, 83 quadrupole couplings of various elements lay typically 10% from the measured ones, and within 25% four times in five, though small ones can be far off."}, "notes": ["The gradients are for atoms at rest. Vzz is the tensor's principal value of largest size. A coupling is the size of eQVzz/h, for the isotope's tabulated quadrupole moment Q (Stone, IAEA, INDC(NDS)-0833, 2021). A site's number counts its element's sites in the structure's order.", "Spin–orbit coupling is left out, which can move the gradients at and beside In. In our tests it moved some heavy elements' by next to nothing, and Bi's in Bi₂Se₃ by over half.", "The remaining notes are on the crystal's structure and ground state.", "The gap in r²SCAN+rVV10 is typically 20 to 30% too narrow, by our tests."], "values": {"sites": {"In": {"Vzz_1e21_V_per_m2": -9.96, "asymmetry": 0.13, "Vzz_axis": "towards a neighbouring S", "isotope": "115In", "quadrupole_coupling_size_MHz": 186, "highest_NQR_line_MHz": 30.9}, "S1": {"Vzz_1e21_V_per_m2": -15.8, "asymmetry": 0.36, "isotope": "33S", "quadrupole_coupling_size_MHz": 26.6, "highest_NQR_line_MHz": 13.6}, "S2": {"Vzz_1e21_V_per_m2": -7.75, "asymmetry": 0.05, "isotope": "33S", "quadrupole_coupling_size_MHz": 13.0, "highest_NQR_line_MHz": 6.51}}}, "structure": {"cell": {"a": 3.944, "b": 11.964, "c": 5.482}, "sites": [["In", "4d", 0, 0.1565, 0], ["S", "2a", 0, 0, 0.2718], ["S", "4d", 0, 0.3409, 0.2165]], "relaxed_in": "r²SCAN+rVV10", "starting_structure": "a calculated one from the Alexandria database"}, "ground_state": {"method": "r²SCAN+rVV10", "program": "dft", "energy_above_hull_meV_per_atom": 69, "magnetic_order": "none"}, "notes_on_the_results": {"notes": ["Among the atoms of In, Vzz lies along 2 different directions.", "By Löwdin's projections, In's p orbital along the axis of Vzz holds 0.53 electrons, and the two across it 0.49 each on average. These counts move charge from anions to cations, so they compare only between sites with like neighbours, and to about 0.03 electron. In our tests an imbalance of under 0.2 electron followed the gradient poorly.", "The remaining notes are on the crystal's structure and ground state.", "The crystal lies 69 meV per atom above another structure of this formula, a measured one (COD 4000813) in space group I4_1/amd."]}, "run_times": {"this_property": ["r²SCAN+rVV10 single point with electric field gradients (5 atoms, 320 k-points): 14 s on 4 vCPUs (AMD EPYC).", "r²SCAN+rVV10 single point (5 atoms, 320 k-points): 17 s on 4 vCPUs (AMD EPYC).", "Together these used 2.1 vCPU-minutes."]}}